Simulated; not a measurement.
{"formula": "AgPS", "space_group": "Pnma", "property": "point defect", "of": {"defect": "Ag vacancy"}, "method": {"name": "r²SCAN supercell at one k-point, searched from several starting structures in PBEsol, corrected for its size, and set against HSE06's band edges", "program": "VASP 6.6.1, with our DFT code for the band edges and the permittivity, and pydefect 0.10.1 for the correction"}, "notes": ["The remaining notes are on the crystal's structure and ground state.", "r²SCAN puts Cu's and Ag's filled d levels too high, so such a compound's gap is typically 0.6 to 1.1 eV too narrow, and can close."], "caution": "Some of these results are doubtful; see the notes after them.", "structure": {"cell": {"a": 11.992, "b": 3.541, "c": 5.878}, "sites": [["Ag", "4c", 0.1468, 0.25, 0.0913], ["P", "4c", 0.0013, 0.25, 0.3739], ["S", "4c", 0.3428, 0.25, 0.2666]], "relaxed_in": "r²SCAN", "starting_structure": "a calculated one from the Alexandria database"}, "values": {"host_band_gap_eV": 0.89, "stable_charges": [0, -1], "transition_levels": [{"charges": "0/-1", "above_valence_band_eV": 0.05, "below_conduction_band_eV": 0.84, "kind": "shallow acceptor"}], "formation_energy_with_fermi_level_at_valence_band_top_eV": {"0": 0.77, "-1": 0.81}, "formation_energy_with_fermi_level_in_mid_gap_eV": 0.37, "growth_for_these_energies": {"favours_the_defect": "most", "chemical_potentials_from_elements_at_0_K_eV": {"Ag": 0.0}, "in_equilibrium_with": ["the phases into which the crystal would decompose, in its place", "elemental Ag"]}}, "ground_state": {"method": "r²SCAN", "program": "our DFT code", "energy_above_hull_meV_per_atom": 35, "magnetic_order": "none"}, "notes_on_the_results": {"notes": ["Charges from +3 to −1 were calculated, in a supercell of 72 atoms whose images lie 11.8 Å apart. There, at one mean-value k-point, away from Γ, VASP relaxed eleven defect structures with PBEsol, and then, with r²SCAN, the best at each charge that the defect held. A relaxation stops, often at its first step in the second functional, once it is predicted to gain under 4 meV more in the first or 8 meV in the second, and that gain is counted. One that runs out of steps may have up to 50 meV left. The size correction (after Kumagai and Oba) uses a static permittivity of 9.6 to 10.6 by axis, from our DFT code's perturbation theory with r²SCAN. That functional gives this crystal a direct gap of only 0.49 eV, so the permittivity is a rough one, from a coarse k-mesh that avoids the points of high symmetry.", "Aligned by the mean electrostatic potential, HSE06's valence-band top lies 0.37 eV below r²SCAN's, and its conduction-band bottom 0.14 eV above r²SCAN's, whose gap is 0.37 eV with the supercell's settings. Unless it is said below, a deep level stays put while those edges move, so its depth changes by that edge's shift.", "The level (0/−1) is shallow: no deeper state of its hole was found by a search that began in PBEsol, and a hydrogen-like model with a calculated band mass of 0.38 free-electron masses binds it by roughly 0.05 eV.", "At a charge of −1, its nearest P (at first 2.41 Å away) moves about 0.1 Å inwards, and its 3 nearest S (at first 2.57 to 2.61 Å away) move about 0.15 Å inwards.", "These energies put the crystal 35 meV per atom above its competing phases of other formulas, so it is taken as level with them, which narrows the chemical potentials' range or fixes them.", "With the Fermi level less than 0.07 eV below the conduction-band bottom its energy is below zero, so it would form until it had pushed the Fermi level back."], "on_the_method": {"known_error": "This sort of defect wasn't checked systematically, but donors' levels deeper than 0.1 eV were 0.4 eV from measured ones on average, and anion vacancies' 0.6 eV; formation energies were 0.5 eV off for Schottky and Frenkel pairs, nearly all in halides, and a like calculation of neutral oxygen vacancies was 0.8 eV off."}}, "run_times": {"this_property": ["Our DFT code, r²SCAN single point (12 atoms, 48 k-points): 8 s on 4 vCPUs (AMD EPYC).", "Our DFT code, HSE06 single point with band energies (12 atoms, 64 k-points, bands at 1 k-point): 65 s on 16 vCPUs (AMD EPYC).", "Our DFT code, HSE06 single point (12 atoms, 64 k-points): 46 s on 16 vCPUs (AMD EPYC).", "Our DFT code, r²SCAN single point with band energies (12 atoms, 120 k-points, bands at 4 k-points): 10 s on 4 vCPUs (AMD EPYC).", "Our DFT code, r²SCAN DFPT permittivity and Born charges with their ground state (12 atoms, 30 k-points): 1.8 min on 16 vCPUs (AMD EPYC).", "Our DFT code, r²SCAN DFPT Γ-point phonons with their ground state (12 atoms, 30 k-points): 6.3 min on 16 vCPUs (AMD EPYC).", "pydefect, finite-size charge corrections, 10 runs: 2 to 3 s each on 4 vCPUs (AMD EPYC), summing to 25 s.", "Its runs, timed or not, include those on the perfect crystal, and any on an element, but not those behind its hull of competing phases."]}}